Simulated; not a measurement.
{"formula": "VO2Te", "space_group": "C2/m", "property": "magnetic ordering temperature, exchange couplings and magnons", "method": {"name": "r²SCAN linear response, with a classical Monte Carlo", "program": "The DFT code and UppASD 6.0.2"}, "notes": ["These values belong to the calculated collinear order, which may well not be the real one, and another order would have others.", "The spins are turned slightly, with all the electrons free to relax, and the energy is mapped on E = −Σ J e·e over pairs of unit vectors, so a positive J favours parallel spins.", "The response leaves out the U with which the crystal was relaxed.", "The Curie–Weiss temperature is much rougher than an ordering temperature, and can have the wrong sign where couplings compete.", "A coupling's neighbours are the number of such pairs that an atom of its first site has, on average.", "The values leave out spin–orbit coupling.", "The remaining notes are on the crystal's structure and ground state.", "r²SCAN+U+rVV10 can choose the wrong magnetic order, or give one to a crystal that really has none.", "A U can give moments to a compound with one d electron that really has none, as it does the metal SrVO₃, and VO₂, whose ions really pair.", "With a U, an order of the d orbitals can distort a crystal far more than it really does."], "caution": "Some of these results are doubtful; see the notes after them.", "values": {"curie_temperature_K": 131, "mean_field_temperature_K": 263, "curie_weiss_temperature_K": 263, "model_keeps_the_order": true, "magnon_bandwidth_meV": 190, "mean_spins_with_what_they_induce_μB": {"V": 1.08}, "chief_couplings": [{"pair": "V–V", "distance_Å": 2.94, "neighbours": 4, "J_meV": 10.3}, {"pair": "V–V", "distance_Å": 3.13, "neighbours": 2, "J_meV": 12.5}, {"pair": "V–V", "distance_Å": 4.97, "neighbours": 2, "J_meV": -0.7}, {"pair": "V–V", "distance_Å": 5.31, "neighbours": 4, "J_meV": 0.34}, {"pair": "V–V", "distance_Å": 5.88, "neighbours": 4, "J_meV": 0.47}]}, "structure": {"cell": {"a": 4.973, "b": 3.13, "c": 8.602, "beta": 106.71}, "sites": [["V", "2a", 0, 0, 0], ["O", "4i", 0.2698, 0, 0.8871], ["Te", "2d", 0, 0.5, 0.5]], "relaxed_in": "r²SCAN+U+rVV10 (U = 1 eV on V)", "starting_structure": "a calculated one from the Alexandria database"}, "ground_state": {"method": "r²SCAN+U+rVV10", "program": "dft", "energy_above_hull_meV_per_atom": 303, "magnetic_order": "ferromagnetic", "kind_of_order_is_decided_in_this_method": false}, "notes_on_the_results": {"notes": ["An oxide or a halide without a gap is often a false metal, whose couplings can be far from the real crystal's.", "In this calculation it is a metal.", "All of one atom's couplings add up to: V +67.9 meV. The model fades them out between 12 and 24 Å, and each sum is of the faded ones, though the chief couplings are given whole.", "This order isn't quite stable in the model, but cooling it in UppASD finds nothing that is lower by a thousandth of its energy.", "In one direction its order has next to no stiffness, since its layers or chains are hardly coupled or since couplings cancel, and a lone layer or chain of such spins never quite orders. So the Monte Carlo's figure is only an estimate: the temperature at which the order spreads across the finite sample that was simulated, or across one of its layers. Whether and where the real crystal orders would depend on its anisotropy and on quantum fluctuations, which are left out.", "The magnons are from linear spin-wave theory without anisotropy, and some spins twist almost freely, at least in one direction, so no stiffness is given for the long waves. The higher magnons would be broadened by the electrons' spin flips. The model holds these small moments at a fixed size, so its magnons may be far off.", "The response is on a k-mesh of 1,445 points, with a smearing of 0.1 eV.", "Moments this small change their size as they turn, which the model leaves out, so the temperatures may be wrong by a factor of two or more.", "A metal's distant couplings converge slowly. In our test on 142 metals of up to 16 atoms, by the force theorem, a k-mesh 1.5 times as fine, with the couplings faded out by 36 Å, changed the mean-field temperature by a median 1%. It changed those stiffnesses and magnon speeds that we would give as values by a median 3%, and one in ten by over 14%, and it reversed the order's stability against small turns in 9 of the metals.", "The remaining notes are on the crystal's structure and ground state.", "The crystal's relaxation moved far from the starting structure.", "The crystal's relaxation began in space group R-3m with 4 atoms in the primitive cell, and didn't keep that symmetry.", "The magnetic order is undecided, since the lowest states are too close to rank with confidence.", "The crystal comes out as a metal with its U, which suits insulators: a U favours moments, and an order of charges or orbitals that would open a gap can be missed."]}, "run_times": {"this_property": ["r²SCAN single point (4 atoms, 243 k-points, spin-polarised, light settings): 5 s on 4 vCPUs (AMD EPYC).", "r²SCAN single point with exchange couplings (4 atoms, 1,445 k-points, spin-polarised): 5.1 min on 4 vCPUs (Intel Xeon).", "UppASD, classical Heisenberg Monte Carlo temperature scan with the model's ground state and spin waves (1 spin and 438 couplings per cell, supercells of some thousands of spins): 4.4 min on 2 vCPUs (AMD EPYC).", "Together these used 30 vCPU-minutes."]}}